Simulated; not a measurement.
{"formula": "ScRuSi", "space_group": "P-62m", "property": "plasma frequency and Fermi velocity", "method": {"name": "r²SCAN", "program": "The DFT code and BoltzTraP2 26.3.1", "known_error": "In our tests on 28 metals, its plasma frequencies missed the measured ones by 13% in the median and were mostly too high, most of all in the magnets Fe and FeSn, at 1.7 and 2.6 times the measured."}, "notes": ["BoltzTraP2 interpolated the bands from 336 irreducible k-points. The sums over the Fermi surface are at 300 K, without spin–orbit coupling. The plasma frequency is Drude's, unscreened. All electrons are taken to have one mean free path λ, which isn't calculated. Correlations that make electrons heavier are left out."], "caution": "Some of these results are doubtful; see the notes after them.", "values": {"plasma_frequency_eV": 2.45, "rms_fermi_velocity_1e5_m_per_s": 4.13, "resistivity_times_mean_free_path_1e-16_ohm_m2": 36.4, "lowest_plasma_frequency_eV": 0.99, "highest_plasma_frequency_eV": 4.01, "resistivity_times_mean_free_path_along_best_axis_1e-16_ohm_m2": 13.9, "resistivity_times_mean_free_path_along_worst_axis_1e-16_ohm_m2": 189}, "structure": {"cell": {"a": 6.894, "c": 3.357}, "sites": [["Sc", "3f", 0.4009, 0, 0], ["Ru", "3g", 0.7484, 0, 0.5], ["Si", "1a", 0, 0, 0], ["Si", "2d", "1/3", "2/3", 0.5]], "relaxed_in": "r²SCAN", "starting_structure": "a calculated one from the Materials Project"}, "ground_state": {"method": "r²SCAN", "program": "dft", "energy_above_hull_meV_per_atom": 0, "magnetic_order": "none"}, "notes_on_the_results": {"notes": ["The plasma frequency is 0.99 eV in the ab plane and 4.01 along c, with a root mean square of 2.45.", "The resistivity times λ is 189 × 10⁻¹⁶ Ω m² in the ab plane and 13.9 along c, with a harmonic mean of 36.4.", "Its free electrons move almost only along one direction. Such a metal often opens a gap by a Peierls distortion, which needs a larger cell or less symmetry than the relaxation allows.", "The remaining notes are on the crystal's structure and ground state.", "Learned potentials relaxed some other structures of this formula and put them higher, and DFT didn't calculate them, so one may still be lower."]}, "run_times": {"this_property": ["r²SCAN single point with band energies (9 atoms, 432 k-points, bands at 64 k-points): 25 s on 4 vCPUs (Intel Xeon).", "r²SCAN single point with band energies, 4 runs (9 atoms, 432 k-points): from 8 s (bands at 154 k-points) to 27 s (bands at 336 k-points) on 16 vCPUs (AMD EPYC), summing to 57 s.", "BoltzTraP2, band interpolation and Boltzmann transport, 3 runs (9 atoms, 6 bands): from 2 s (64 irreducible k-points) to 3 s (336 irreducible k-points) on 4 vCPUs (AMD EPYC), summing to 7 s.", "Together these used 17 vCPU-minutes."]}}